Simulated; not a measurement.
{"formula": "Ca3Al2As4", "space_group": "Pnnm", "property": "band gap under pressure", "method": {"name": "r²SCAN, from cells of slightly less and more volume with the shape and atoms relaxed, at 0 K", "program": "dft", "known_error": "In our tests of r²SCAN on nine mostly stiff crystals without moments, the gap's dE/d ln V was on average 1.0 eV from the measured one and its dE/dP 7 meV per GPa, though a soft crystal's error per GPa can be many times that."}, "notes": ["The remaining notes are on the crystal's structure and ground state.", "The gap in r²SCAN is typically 20 to 30% too narrow, by our tests."], "values": {"gap_slope_with_pressure_meV_per_GPa": -22.6, "gap_slope_with_log_volume_eV": 1.06, "least_direct_gap_slope_with_log_volume_eV": 1.06, "hydrostatic_bulk_modulus_GPa": 46.9}, "structure": {"cell": {"a": 6.719, "b": 15.662, "c": 4.123}, "sites": [["Ca", "2a", 0, 0, 0], ["Ca", "4g", 0.2898, 0.1995, 0], ["Al", "4g", 0.1247, 0.4177, 0], ["As", "4g", 0.2387, 0.5679, 0], ["As", "4g", 0.2556, 0.8376, 0]], "relaxed_in": "r²SCAN", "starting_structure": "a calculated one from the Alexandria database"}, "ground_state": {"method": "r²SCAN", "program": "dft", "energy_above_hull_meV_per_atom": 0, "band_gap_eV": 1.18, "magnetic_order": "none"}, "notes_on_the_results": {"notes": ["With 2% less and more volume (steps of 0.02 in ln V), and the shape and atoms relaxed, the pressure changes by +0.99 and −0.89 GPa, which is a bulk modulus of 46.9 GPa. Each 1% of volume changes a by 0.71%, b by 0.14% and c by 0.15%.", "The r²SCAN gap changes by −24 meV when squeezed and by +19 meV when stretched, so dE/d ln V is 1.06 eV and dE/dP is −22.6 meV per GPa.", "The gap stays direct, so the least direct gap has nearly the same slope."]}, "run_times": {"this_property": ["r²SCAN relaxation in a fixed cell, 6 runs (18 atoms, 100 k-points): from 10 s (1 step) to 27 s (3 steps) on 16 vCPUs, summing to 1.9 min.", "r²SCAN single point with band energies, 3 runs (18 atoms, 24 k-points, bands at 34 k-points): 5 to 12 s each on 16 vCPUs, summing to 27 s.", "Together these used 37 vCPU-minutes."]}}